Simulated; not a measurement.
{"material": "amorphous SiO₂/largely crystalline HfO₂ with an oxide layer of 50% Tl and 50% Y", "family": "dipole layers between amorphous silica and largely crystalline hafnia", "design": {"dopant": "Y", "codopant": "Tl", "share": 50}, "added_cations_1e14_per_cm2": {"Tl": 3.63, "Y": 3.63}, "method": "Learned potentials made this structure. NEP89 quenched the two films, and PET-MAD relaxed them, and then, with every mass set to 25 u, melted the middle of the stack at 5000 K, held it at 3200 K for 4.5 ps, cooled it to 1400 K in 9 ps and then to 100 K, and relaxed it. r²SCAN at 500 eV (PAW, Γ point, dipole correction) then relaxed it for up to 12 steps, towards 0.12 eV/Å. Atoms tagged 0 stayed where the potentials put them, and those tagged 2 moved as one body. The undoped stacks' and crystalline oxides' values were calculated beforehand in the DFT code, with the same PAW files. A threshold shift is the vacuum step of a blank, which is the same stack with a layer of HfO₂, less this stack's.", "check_against_measurements": "This method missed its check: for six elements, differences between mean shifts were 0.32 V off, where 0.25 was allowed and predicting no change gives 0.44. That supports a large change's direction, and not its size. The other quantities are unchecked. No measured shift was compared for Tl. Measured with Y alone, in other stacks: −0.14 V for 0.1 nm of its oxide, and −0.22 V for 0.7 nm (Zheng et al., IEEE Transactions on Electron Devices, 2022).", "limits": "There is no silicon channel, gate metal or fixed charge, and the layer was put at the interface by hand. The potentials have no explicit long-range electrostatics. PET-MAD's energies favour large dipoles more than r²SCAN's do, so it probably exaggerates differences between layers. The slab's free faces can set its gap. The melt's height is fixed by an assumed volume for each oxide, which the added thickness mostly repeats.", "note": "This is one small glass. Its step scatters from glass to glass by 0.6 to 1.2 V, depending on the layer, so only the mean of many is a prediction. A state's shares are as the DFT code divides it among the atoms, and another division would give other shares.", "zero_of_the_shifts": "The blank only adds HfO₂ to HfO₂, which should shift nothing, yet its vacuum step lies 0.26 ± 0.05 V from that of the stack with no layer, for an unknown cause. So the zero of these shifts is unsure by about that much, and those from the blank were mostly more negative than the measured ones.", "threshold_shift_of_all_cells_V": {"mean": -0.823, "standard_error": 0.08, "cells": 124, "mean_from_the_stack_with_no_layer": -0.56}, "r2SCAN": {"vacuum_step_hafnia_less_silica_eV": -0.606, "slab_gap_eV": 3.691, "highest_filled_state_shares": {"O": 0.95, "Si": 0.0, "Hf": 0.05, "Tl": 0.0, "Y": 0.0}, "lowest_empty_state_shares": {"O": 0.4, "Si": 0.03, "Hf": 0.07, "Tl": 0.48, "Y": 0.02}, "threshold_shift_V": -0.624, "largest_force_left_eV_per_angstrom": 0.063, "dopants": {"Tl": {"effective_coordination_number": 3.38, "oxygen_bond_angstrom": 2.599, "share_of_its_oxygens_on_Si": 1.0, "share_of_its_oxygens_on_Hf": 0.17}, "Y": {"effective_coordination_number": 5.35, "oxygen_bond_angstrom": 2.258, "share_of_its_oxygens_on_Si": 0.27, "share_of_its_oxygens_on_Hf": 0.82}}, "Si_O_Si_bridges": 43, "oxygens_on_one_Si": 10, "O_O_bonds": 0}, "structure_from_the_learned_potentials": {"cell_angstrom": [10.5, 10.5, 29.0], "elements": "O Si O O Si Si O O O O O Si O Si O Si O O Si O O O O Si Si O Si O Si O Si O O O Si Si O O Si O O O Si O Si O Si Si Si O O O Si Si O O O Si O O O O O O O Si O O O O O O O O O Hf Hf O O O O O O O O Hf O O O O O O O Hf O O O O O O Hf Hf O O O O Hf O Hf Hf O O O Hf Hf O O O O Hf O O O Hf O Hf O O O Hf Hf Hf O Hf O Hf O Hf Hf Hf Hf O O Hf Tl Y Y O Y Tl O O O O Tl Tl Y O O O", "tags": "1000001100100110001011011011110010101011100100010011000011100010000010102122111222221221122212122111122111111221111212211121222222222211112211111111111111111111", "positions_angstrom": [[8.361, 9.384, 9.524], [5.124, 1.172, 6.138], [5.323, 3.706, 8.476], [8.865, 1.651, 5.841], [7.66, 2.62, 6.36], [10.136, 1.412, 6.811], [7.499, 2.929, 12.284], [3.618, 0.422, 10.321], [8.237, 4.099, 6.108], [4.528, 6.225, 8.482], [8.058, 0.33, 12.036], [8.641, 9.618, 7.968], [7.549, 8.554, 5.117], [10.446, 2.124, 14.542], [3.574, 2.7, 11.819], [0.167, 6.698, 8.502], [8.772, 8.165, 7.266], [3.753, 8.69, 8.943], [2.821, 9.949, 9.301], [9.89, 0.076, 7.69], [9.871, 4.464, 9.971], [5.113, 0.688, 12.508], [0.75, 8.021, 7.706], [8.679, 9.397, 12.502], [0.698, 8.352, 10.973], [2.434, 0.303, 8.002], [7.101, 8.763, 10.332], [7.673, 8.293, 11.766], [2.516, 3.602, 11.029], [3.284, 4.471, 9.893], [5.025, 7.752, 8.527], [9.002, 6.321, 5.298], [5.918, 1.851, 10.221], [10.246, 2.674, 7.84], [8.641, 1.845, 11.919], [6.013, 2.256, 8.673], [1.576, 7.478, 11.962], [3.163, 4.462, 7.079], [10.317, 2.99, 9.567], [1.944, 4.526, 12.345], [6.584, 8.115, 16.229], [3.552, 1.296, 5.758], [1.809, 5.321, 6.777], [10.135, 9.231, 11.81], [9.44, 5.14, 6.326], [1.423, 5.681, 8.33], [2.34, 0.419, 6.392], [2.074, 4.147, 13.981], [8.935, 7.883, 5.658], [7.305, 10.165, 7.244], [1.517, 9.446, 10.091], [9.327, 1.972, 10.426], [4.047, 4.688, 8.471], [1.264, 8.144, 6.157], [5.156, 1.198, 7.776], [0.493, 4.634, 6.056], [6.339, 7.596, 9.503], [5.126, 0.578, 10.927], [5.902, 9.8, 10.402], [9.471, 5.82, 7.804], [0.996, 1.225, 5.987], [10.416, 8.448, 5.253], [8.759, 9.209, 14.06], [2.024, 6.709, 5.91], [6.22, 2.295, 5.648], [6.49, 9.203, 6.196], [7.465, 2.416, 7.964], [5.609, 8.139, 7.051], [10.373, 7.297, 9.977], [2.268, 9.375, 5.87], [1.333, 2.771, 10.244], [5.518, 10.246, 5.461], [4.462, 5.023, 23.833], [3.223, 1.934, 19.886], [6.946, 10.272, 22.066], [8.421, 3.272, 23.453], [4.735, 8.531, 17.098], [5.262, 10.171, 18.017], [3.632, 4.005, 14.483], [1.696, 3.269, 22.067], [4.464, 8.521, 23.83], [6.943, 3.273, 22.07], [9.668, 3.281, 21.865], [4.464, 1.522, 23.83], [0.212, 5.042, 20.208], [5.831, 5.023, 22.36], [4.421, 10.274, 21.873], [3.438, 8.198, 18.669], [3.165, 9.137, 15.953], [1.696, 6.769, 22.069], [2.022, 1.517, 23.88], [9.716, 1.524, 23.819], [5.773, 1.426, 20.204], [0.583, 5.02, 22.352], [3.507, 3.755, 18.051], [7.276, 8.523, 23.881], [2.021, 5.017, 23.882], [8.193, 2.318, 18.88], [8.43, 4.74, 17.568], [5.752, 2.579, 17.844], [9.694, 3.316, 19.632], [0.586, 8.518, 22.35], [4.418, 6.774, 21.875], [5.627, 4.966, 20.186], [0.696, 8.493, 20.144], [5.732, 2.195, 15.135], [7.007, 0.65, 18.67], [0.374, 3.469, 17.974], [2.036, 2.373, 18.369], [0.586, 1.518, 22.349], [7.277, 1.521, 23.88], [2.927, 5.77, 19.772], [1.842, 0.252, 18.471], [10.369, 10.101, 19.326], [10.209, 5.174, 16.436], [2.022, 8.52, 23.881], [0.272, 0.731, 15.319], [6.945, 6.772, 22.071], [1.699, 10.27, 22.064], [7.076, 6.112, 16.777], [5.462, 8.537, 20.305], [0.02, 9.472, 17.355], [9.714, 5.024, 23.826], [4.816, 3.18, 19.626], [9.716, 8.521, 23.821], [8.422, 6.77, 23.454], [4.416, 3.278, 21.875], [9.669, 6.773, 21.865], [7.274, 5.022, 23.883], [3.167, 3.268, 23.459], [8.422, 10.271, 23.451], [5.833, 1.522, 22.359], [9.672, 10.273, 21.865], [3.168, 10.268, 23.456], [5.474, 6.67, 17.914], [4.451, 3.18, 16.254], [2.779, 1.718, 16.57], [1.696, 10.359, 16.491], [3.168, 6.768, 23.459], [5.834, 8.523, 22.358], [4.639, 6.771, 19.769], [6.093, 4.645, 15.966], [0.732, 6.312, 17.63], [1.236, 6.593, 19.471], [7.551, 4.939, 10.215], [3.88, 10.196, 19.778], [7.592, 2.799, 16.5], [7.703, 0.623, 16.767], [8.593, 9.182, 16.113], [3.242, 7.286, 13.525], [8.911, 6.649, 15.942], [0.283, 1.636, 20.0], [1.172, 5.156, 14.879], [1.436, 2.668, 14.167], [2.36, 0.503, 12.7], [10.063, 5.689, 12.316], [5.439, 2.716, 13.058], [8.435, 9.868, 19.134], [9.589, 3.208, 15.423], [9.793, 1.899, 13.084]]}, "structure_after_r2SCAN": {"cell_angstrom": [10.5, 10.5, 29.0], "elements": "O Si O O Si Si O O O O O Si O Si O Si O O Si O O O O Si Si O Si O Si O Si O O O Si Si O O Si O O O Si O Si O Si Si Si O O O Si Si O O O Si O O O O O O O Si O O O O O O O O O Hf Hf O O O O O O O O Hf O O O O O O O Hf O O O O O O Hf Hf O O O O Hf O Hf Hf O O O Hf Hf O O O O Hf O O O Hf O Hf O O O Hf Hf Hf O Hf O Hf O Hf Hf Hf Hf O O Hf Tl Y Y O Y Tl O O O O Tl Tl Y O O O", "tags": "1000001100100110001011011011110010101011100100010011000011100010000010102122111222221221122212122111122111111221111212211121222222222211112211111111111111111111", "positions_angstrom": [[8.363, 9.376, 9.518], [5.124, 1.172, 6.138], [5.323, 3.706, 8.476], [8.865, 1.651, 5.841], [7.66, 2.62, 6.36], [10.136, 1.412, 6.811], [7.599, 2.955, 12.21], [3.627, 0.422, 10.307], [8.237, 4.099, 6.108], [4.528, 6.225, 8.482], [8.059, 0.35, 12.013], [8.641, 9.618, 7.968], [7.549, 8.554, 5.117], [10.56, 2.121, 14.42], [3.592, 2.676, 11.76], [0.167, 6.698, 8.502], [8.772, 8.165, 7.266], [3.753, 8.69, 8.943], [2.824, 9.949, 9.297], [9.89, 0.076, 7.69], [9.864, 4.434, 9.969], [5.137, 0.687, 12.486], [0.75, 8.021, 7.706], [8.689, 9.417, 12.463], [0.7, 8.356, 10.963], [2.434, 0.303, 8.002], [7.098, 8.766, 10.32], [7.659, 8.309, 11.759], [2.527, 3.576, 10.981], [3.285, 4.478, 9.874], [5.025, 7.752, 8.527], [9.002, 6.321, 5.298], [5.928, 1.86, 10.223], [10.246, 2.674, 7.84], [8.706, 1.834, 11.859], [6.013, 2.256, 8.673], [1.565, 7.51, 11.989], [3.163, 4.462, 7.079], [10.328, 2.974, 9.543], [1.979, 4.542, 12.248], [6.733, 8.113, 16.069], [3.552, 1.296, 5.758], [1.809, 5.321, 6.777], [10.123, 9.256, 11.74], [9.44, 5.14, 6.326], [1.423, 5.681, 8.33], [2.34, 0.419, 6.392], [2.174, 4.156, 13.863], [8.935, 7.883, 5.658], [7.305, 10.165, 7.244], [1.529, 9.437, 10.082], [9.354, 1.916, 10.355], [4.047, 4.688, 8.471], [1.264, 8.144, 6.157], [5.156, 1.198, 7.776], [0.493, 4.634, 6.056], [6.328, 7.594, 9.513], [5.131, 0.58, 10.908], [5.908, 9.814, 10.36], [9.471, 5.82, 7.804], [0.996, 1.225, 5.987], [10.416, 8.448, 5.253], [8.83, 9.216, 14.006], [2.024, 6.709, 5.91], [6.22, 2.295, 5.648], [6.49, 9.203, 6.196], [7.465, 2.416, 7.964], [5.609, 8.139, 7.051], [10.387, 7.286, 9.978], [2.268, 9.375, 5.87], [1.351, 2.759, 10.186], [5.518, 10.246, 5.461], [4.642, 5.029, 23.597], [3.373, 1.918, 19.678], [7.127, 10.277, 21.829], [8.602, 3.278, 23.216], [4.878, 8.526, 16.885], [5.397, 10.176, 17.789], [3.734, 4.031, 14.34], [1.877, 3.274, 21.83], [4.645, 8.526, 23.593], [7.124, 3.279, 21.833], [9.849, 3.286, 21.629], [4.645, 1.528, 23.594], [0.401, 5.03, 19.981], [6.012, 5.029, 22.124], [4.602, 10.28, 21.636], [3.587, 8.21, 18.466], [3.297, 9.106, 15.728], [1.877, 6.774, 21.832], [2.202, 1.522, 23.644], [9.897, 1.53, 23.582], [5.928, 1.432, 19.979], [0.764, 5.025, 22.115], [3.621, 3.759, 17.868], [7.456, 8.529, 23.644], [2.202, 5.022, 23.645], [8.348, 2.276, 18.672], [8.541, 4.735, 17.42], [5.881, 2.594, 17.65], [9.821, 3.331, 19.416], [0.767, 8.524, 22.113], [4.598, 6.78, 21.638], [5.8, 4.969, 19.956], [0.861, 8.51, 19.928], [5.829, 2.178, 14.97], [7.157, 0.622, 18.473], [0.506, 3.478, 17.76], [2.165, 2.366, 18.185], [0.767, 1.524, 22.112], [7.458, 1.527, 23.643], [3.096, 5.767, 19.565], [1.982, 0.249, 18.273], [10.53, 10.109, 19.13], [10.339, 5.169, 16.312], [2.202, 8.526, 23.644], [0.394, 0.741, 15.203], [7.126, 6.777, 21.834], [1.88, 10.275, 21.827], [7.204, 6.091, 16.575], [5.656, 8.542, 20.056], [0.207, 9.434, 17.177], [9.895, 5.03, 23.589], [4.95, 3.191, 19.422], [9.897, 8.526, 23.584], [8.603, 6.776, 23.217], [4.597, 3.283, 21.638], [9.85, 6.779, 21.628], [7.455, 5.027, 23.647], [3.348, 3.274, 23.222], [8.603, 10.276, 23.214], [6.014, 1.527, 22.122], [9.853, 10.278, 21.628], [3.349, 10.274, 23.22], [5.583, 6.644, 17.676], [4.564, 3.163, 16.1], [2.931, 1.705, 16.384], [1.843, 10.332, 16.307], [3.349, 6.774, 23.222], [6.015, 8.528, 22.122], [4.803, 6.771, 19.541], [6.242, 4.636, 15.732], [0.892, 6.331, 17.447], [1.412, 6.601, 19.282], [7.601, 4.946, 10.279], [4.032, 10.196, 19.564], [7.706, 2.796, 16.315], [7.817, 0.631, 16.573], [8.726, 9.176, 16.06], [3.402, 7.286, 13.366], [9.051, 6.625, 15.767], [0.446, 1.661, 19.77], [1.278, 5.174, 14.748], [1.544, 2.677, 14.047], [2.456, 0.481, 12.724], [10.1, 5.755, 12.442], [5.516, 2.748, 12.942], [8.599, 9.817, 18.848], [9.701, 3.221, 15.26], [9.901, 1.87, 12.969]]}, "run_times": ["melt and quench of 2 cells with the learned potential PET-MAD, 64 runs (160 atoms): 2,143 to 5,660 s each on 4 vCPUs (AMD EPYC, Intel Xeon).", "r²SCAN relaxation, 124 runs (160 atoms): 97 to 1,588 s each on 16 vCPUs (AMD EPYC, Intel Xeon).", "HSE06 single point, 4 runs (160 atoms): 531 to 1,010 s each on 16 vCPUs (AMD EPYC, Intel Xeon)."]}